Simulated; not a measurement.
{"formula": "PtTe2S6", "space_group": "C2/m", "property": "spin–orbit splittings at the band edges", "method": {"name": "r²SCAN with spin–orbit coupling", "program": "dft", "known_error": "In our tests on 11 semiconductors with no atom heavier than tellurium, r²SCAN's split-off energies were typically 5% under the measured ones (in Carrier and Wei, arXiv:cond-mat/0403409), while its gaps are usually too narrow, and its spin splittings have had only one test against measurement (Sakano et al., arXiv:1205.3005)."}, "notes": ["The bands, and so the gap, were made self-consistent with spin–orbit coupling, with no atom moved.", "The crystal has an inversion, which with time reversal keeps every level twofold, so no band's spins are split.", "Coordinates of k are in the reciprocal axes of the conventional cell.", "The remaining notes are on the crystal's structure and ground state.", "Without spin–orbit coupling, a narrow gap in r²SCAN+rVV10 of a compound of Sb, Te, Hg or Tl can be too wide as well as too narrow."], "values": {"r²SCAN_gap_without_the_coupling_eV": 0.74, "r²SCAN_gap_with_the_coupling_eV": 0.71, "valence_top_at": "near k = (0.56, 0.11, −0.39)", "conduction_bottom_at": "near k = (0.95, 0, −0.35)", "valence_spin_splitting_meV": 0, "valence_spin_splitting_coefficient_α_eV_Å": 0, "conduction_spin_splitting_meV": 0, "conduction_spin_splitting_coefficient_α_eV_Å": 0}, "structure": {"cell": {"a": 11.668, "b": 3.614, "c": 11.026, "beta": 112.3}, "sites": [["Pt", "2a", 0, 0, 0], ["Te", "4i", 0.3637, 0, 0.6812], ["S", "4i", 0.0383, 0, 0.8042], ["S", "4i", 0.3032, 0, 0.365], ["S", "4i", 0.3586, 0, 0.9107]], "relaxed_in": "r²SCAN+rVV10", "starting_structure": "a calculated one from the Alexandria database"}, "ground_state": {"method": "r²SCAN+rVV10", "program": "dft", "energy_above_hull_meV_per_atom": 68, "magnetic_order": "none"}, "notes_on_the_results": {"notes": ["Without the coupling, neither edge is a threefold level that lies clear of the other bands, so no split-off energy is given."]}, "run_times": {"this_property": ["r²SCAN single point, 2 runs (9 atoms): 8 s (40 k-points) and 13 s (180 k-points) on 4 vCPUs (AMD EPYC).", "r²SCAN single point with band energies (9 atoms, 135 k-points, bands at 170 k-points): 13 s on 16 vCPUs (AMD EPYC).", "r²SCAN single point with band energies, 2 runs (9 atoms, 135 k-points): 15 s (bands at 45 k-points) and 18 s (bands at 64 k-points) on 4 vCPUs (AMD EPYC).", "r²SCAN+SOC single point with band energies (9 atoms, 100 k-points, with a search for the band edges over many further k-points): 16 s on 16 vCPUs (AMD EPYC).", "Together these used 11 vCPU-minutes."]}}